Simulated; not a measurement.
{"formula": "LuFeO3", "space_group": "Pnma", "property": "the band gap in LAK, TASK, mTASK or HLE17, semilocal stand-ins for a hybrid", "method": {"name": "a meta-GGA made for gaps, starting from the crystal as relaxed in r²SCAN+U (U = 2.5 eV on Fe)", "program": "VASP 6.6.1", "settings": {"functional": "HLE17"}, "run_in": "HLE17", "in_general": "Each meta-GGA is self-consistent on the ground state's structure and magnetic order, without spin–orbit coupling. Against measured gaps, our mean signed errors for s–p semiconductors and for insulators over 4.5 eV were: TASK +0.1 and −0.5 eV, mTASK +0.4 and +0.5, LAK −0.2 and −2.4, HLE17 −0.3 and −1.7, and r²SCAN −0.6 and −2.5. All were low for oxides with empty d shells, and TASK averaged −0.7 in oxides and fluorides. VASP gives the levels, and our own scripts find the band edges. Any check in GPAW calls Libxc through a wrapper of our own for LAK and HLE17, and makes some of its PAW files afresh.", "caveats": ["HLE17's authors scaled its exchange and correlation empirically, partly to match semiconductors' measured band gaps, and this crystal may have been among those used."]}, "values": {"band_gap_in_HLE17_in_eV": 1.84, "excess_of_the_least_direct_gap_over_the_band_gap_in_HLE17_in_eV": 0}, "structure": {"cell": {"a": 5.553, "b": 7.588, "c": 5.204}, "sites": [["Lu", "4c", 0.0717, 0.25, 0.478], ["Fe", "4a", 0, 0, 0], ["O", "4c", 0.4519, 0.25, 0.6244], ["O", "8d", 0.1933, 0.5633, 0.6896]], "relaxed_in": "r²SCAN+U (U = 2.5 eV on Fe)", "starting_structure": "a measured one from the Crystallography Open Database"}, "notes_on_the_results": {"notes": ["Band gap in HLE17, by VASP, on the structure and in the magnetic order that r²SCAN+U gave: 1.84 eV, direct, at the zone-boundary point k = (0, 0.5, 0.5). Here k is in the reciprocal axes of the conventional cell.", "Band gap in r²SCAN+U itself, by our DFT code in the ground state: 2.74 eV, direct, at the zone-boundary point k = (0, 0.5, 0.5).", "Moments within atomic spheres in HLE17: Fe 3.86 μB (r²SCAN+U has 3.93)."]}, "run_times": {"this_calculation": ["VASP, HLE17 ground state and band-edge search, including its r²SCAN start (20 atoms, 54 k-points, spin-polarised): 41 min on 16 vCPUs (Intel Xeon)."]}}